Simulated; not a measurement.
{"formula": "K2Nd2IrO7", "space_group": "R-3c", "property": "band gap", "method": {"name": "HSE06, without phonons or spin–orbit coupling", "program": "our DFT code", "known_error": "In our one test on a magnet of a 4d or 5d metal HSE06's gap was about 2 eV wider than the measured one, and in 44 magnetic insulators of 3d metals it missed by 0.7 eV on average."}, "notes": ["Whether the gap is direct is judged in the zone of the magnetic cell, which is twice as large as the crystal's primitive cell and folds its bands.", "Real 4f levels can lie within the gap, and absorb light below it.", "Spin–orbit coupling, which is left out, may change this gap.", "The remaining notes are on the crystal's structure and ground state.", "Nd is calculated as trivalent, with its 4f electrons held in the core, so their moment and levels are left out. Its PAW file is pslibrary's, regenerated with an added f projector that was set by agreement with VASP.", "The ground state's values with spin–orbit coupling are our DFT code's without it, plus the changes that VASP finds in r²SCAN, since our DFT code can't add it with our PAW files that hold 4f electrons in the core.", "The magnetic orders were compared without spin–orbit coupling, which is strong on Ir, and can change which is lowest.", "r²SCAN can choose the wrong magnetic order, or give one to a crystal that really has none."], "caution": "The crystal's structure or ground state is in some doubt; see the notes after the results.", "values": {"band_gap_eV": 2.03, "gap_type": "indirect", "least_direct_gap_eV": 2.07, "band_gap_with_spin_orbit_eV": null}, "structure": {"cell": {"a": 5.67, "c": 38.152}, "sites": [["K", "12c", 0, 0, 0.0869], ["Nd", "12c", 0, 0, 0.191], ["Ir", "6b", 0, 0, 0], ["O", "6a", 0, 0, 0.25], ["O", "36f", 0.0135, 0.4306, 0.1939]], "relaxed_in": "r²SCAN", "starting_structure": "a calculated one from the Materials Project"}, "ground_state": {"method": "r²SCAN", "program": "our DFT code", "energy_above_hull_meV_per_atom": 0, "band_gap_eV": 1.01, "band_gap_with_spin_orbit_eV": 0.9, "magnetic_order_without_4f_moments": "antiferromagnetic"}, "notes_on_the_results": {"notes": ["HSE06 with spin–orbit coupling isn't set up here for magnets. The change that the coupling makes in VASP's r²SCAN would leave a gap of 1.92 eV, but what it does to this partly filled shell there needn't hold in HSE06.", "The remaining notes are on the crystal's structure and ground state.", "The ground state's band edges weren't searched for again with spin–orbit coupling, so its gap with that may be too wide."]}, "run_times": {"this_property": ["Our DFT code, HSE06 single point with band energies (48 atoms, 12 k-points, bands at 8 k-points, spin-polarised): 17 min on 32 vCPUs (AMD EPYC)."]}}